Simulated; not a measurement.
{"film": "amorphous GeS₂", "gas": "HF", "method": "Plane-wave PAW DFT in VASP 6.6.1, at Γ, in fixed periodic cells with one neutral molecule or atom of the gas. The learned potential PET-MAD-S 1.6, with D3, proposed the sites and paths, and chose the optimiser's steps. Any structure here was then relaxed on r²SCAN+rVV10's own forces, with a cutoff of 400 eV and VASP's standard PAW datasets for most non-metals. Those settings also gave the vibrations, and leave multiple bonds such as N₂'s about 1% too long. Energies are single points at those structures, with more accurate datasets and a cutoff of 600 eV, in r²SCAN+rVV10, rev-vdW-DF2, PBE0-D3(BJ) and r²SCAN. The last lacks long-range dispersion, and any of them may prefer another site or path than the first's. Spin is assumed to be absent. Energies have no zero-point or thermal term, unless they say so.", "cells": "The film is modelled by 6 periodic cells, with no surface, which were chosen from 10 for a low energy and a wide gap. First a learned NEP potential quenched them from the melt at a median of about 0.5 K/ps under 0.3 GPa, and the learned PET-MAD-S 1.6 annealed those. r²SCAN, in an earlier build of our DFT code, then aged each by keeping whichever of over 100 local disturbances lowered it, and r²SCAN+rVV10 relaxed it to zero stress. This case tried 5 of them, with their atoms relaxed again in VASP.", "check_against_measurements": "This case has no verdict of its own. r²SCAN+rVV10's medians, with zero-point energy, were compared with measurements by marks that were set beforehand. Plain, melt-quenched amorphous SiO₂ passes, against silica glass. For He, Ne, H₂, O₂, Ar and N₂ the barriers to diffusion are off by 0.11 eV (14%) on average, and the permeabilities, at 200 to 1,000 °C, by a factor of 5. With Kr too, the permeabilities' activation energies are off by 0.16 eV (19%). Ar's barriers are too high, and O₂'s and N₂'s too low. SiO₂ of ordinary density that was built by bond switching is too open: its permeabilities are about 30 times too high, and their activation energies just miss their mark of 25%. A looser set of four barriers to diffusion, whose real films may differ from these cells, is off by 44%, and misses its mark of 35%. He's in amorphous ZrSiO₄ is within 1%, and water's is too low by under 10% in SiO₂ and by about a quarter in porous SiCOH, but H₂'s in hydrogenated carbon is six times too high. Against membranes that probably have pores or defects, with no mark, the activation energies of He and H₂ in SiC:H are six to eight times too high, and in the most methylated SiCOH, He's is about 20% too high and CO₂'s a third of the measured one. So a deposited film may pass a gas far more easily than these cells do.", "known_errors": "These are of the barrier to permeation in r²SCAN+rVV10, with percentages of the values' mean size. A case's cells scatter by 0.42 eV (37%) on average, as a standard deviation, so a median of five is itself rough. In cells of 22 films, nearly all of light elements, eight k-points or single points in a second code (our DFT code) each moved it by under 0.01 eV (under 1%) on average. Relaxing at the final settings moved it by 0.02 eV (1%), mostly through one cell that fell by a fifth. In the learned potential, eight copies of the cell with one molecule lowered it by 0.04 eV (3%) on average, and by up to 0.12 eV, in the 20 that converged. A harder search from another seed gave the same value, to 0.03 eV, in 24 of 28 cells, a lower one in two, a higher one in one, and no path in one. ", "film_alone": {"atoms_in_a_cell": {"Ge": 34, "S": 68}, "density_g_per_cm3": 2.72, "median_gap_at_Γ_eV": {"r²SCAN+rVV10": 1.5, "rev-vdW-DF2": 1.31, "PBE0-D3(BJ)": 2.79, "r²SCAN": 1.51}}, "definitions": "A cell's path is the lowest that was found on which the gas can go on without end, in any one direction, through the periodic film. A window is a narrow place between two voids, and a top is a maximum of the energy along a path. The barrier to permeation is the highest top's energy minus the free gas's, and is negative where the whole path lies below that. The barrier to diffusion is that top's energy minus the cell's lowest site's, for a gas that has come to equilibrium among the sites. The gas has to stay whole, with no new covalent bond, though it may bind to a metal's ion, and H₂O, NH₃, HF and H₂ to any cation. Nothing here includes pinholes, cracks, grain boundaries, pores wider than a cell or transport after a reaction, any of which can carry far more in a real film. The potential searched the windows, dropping any hop in which the gas reacts, and it alone shows that a path joins up. DFT converged those of its tops that could be the highest, and their rivals, and then relaxed to both sides of the highest. A ring is a loop of the film's bonds at that top. The gas is followed in straight lines from the top to the minima on both sides, and may cross the smallest ring well before or after the top, which counts only if that ring is still whole. A larger ring is also named if one was found around the gas at the top. A top's lowest vibration is taken for the one along the path, and is left out. The gas's vibrations are harmonic, with the film held. One whose force constant is negative or under 0.05 eV/Å² is listed as soft, and is raised to that wherever it's used. The film's strain energy is that of its atoms as they stand, with the gas taken away, minus the relaxed film's. Two of the film's atoms count as bonded up to 0.33 Å beyond their covalent radii's sum, but not a metal to a metal, Si or Ge, nor two cations that only share an edge. A bond is listed as broken or made only if their distance also changes by more than 0.5 Å.", "cells_with_a_value": 5, "median_barrier_to_permeation_eV": {"r²SCAN+rVV10": -0.11, "rev-vdW-DF2": -0.02, "PBE0-D3(BJ)": -0.04, "r²SCAN": 0.03}, "methods_with_dispersion_agree_on_that": {"on_the_sign": true, "spread_eV": 0.09, "as_a_percent_of_r²SCAN+rVV10's": 82}, "median_barrier_to_diffusion_eV": {"r²SCAN+rVV10": 0.39, "rev-vdW-DF2": 0.41, "PBE0-D3(BJ)": 0.39, "r²SCAN": 0.39}, "r²SCAN+rVV10's_medians_with_the_gas's_zero-point_energy_eV": {"permeation": -0.06, "diffusion": 0.38}, "rough_permeability": {"about": "By transition-state theory at each cell's highest top alone: (kT/h) × (q_top/q_gas) × exp(−E/kT) × L²/(3V) ÷ RT. E is the barrier to permeation with no zero-point energy, L the path's repeat and V the cell's volume. q_top is the partition function of the gas's vibrations there, less the lowest, and q_gas the free ideal gas's in a unit volume, both from the bottoms of their wells. Every method takes r²SCAN+rVV10's vibrations. For a dilute gas, the flux through a film is this times the difference in pressure, divided by the thickness. It leaves out other paths and tops, tunnelling, the film's own motion and any change in the film on heating. It's therefore uncertain by a power of ten at best, and by many where the barrier is high, the film is cold or the cells differ. At 25 °C the median cell's lowest site would be half full at about 1e4 Pa, above which the gas isn't dilute and this may not hold.", "median_log10_of_mol_per_m_s_Pa": {"25 °C": {"r²SCAN+rVV10": -13.5, "rev-vdW-DF2": -15.1, "PBE0-D3(BJ)": -13.8, "r²SCAN": -15.9}, "200 °C": {"r²SCAN+rVV10": -14.0, "rev-vdW-DF2": -15.0, "PBE0-D3(BJ)": -13.9, "r²SCAN": -15.5}, "400 °C": {"r²SCAN+rVV10": -14.2, "rev-vdW-DF2": -14.9, "PBE0-D3(BJ)": -14.1, "r²SCAN": -15.2}}, "r²SCAN+rVV10's_in_each_cell": {"25 °C": [-14.1, -14.9, -13.5, -8.4, -12.2], "200 °C": [-14.5, -14.9, -14.0, -9.9, -12.8], "400 °C": [-14.6, -14.9, -14.2, -10.6, -13.0]}}, "by_cell": {"cell 1": {"search": "The potential tried 74 windows and relaxed 95 hops among 109 sites, in 44,989 force calls. The path repeats after 13.9 Å. DFT was run at 8 of its 15 tops, and at 0 of rival paths.", "highest_top": {"energy_above_the_free_gas_eV": {"r²SCAN+rVV10": -0.08, "rev-vdW-DF2": -0.01, "PBE0-D3(BJ)": -0.03, "r²SCAN": 0.05}, "r²SCAN+rVV10": {"zero-point_energy_above_the_free_gas's_eV": 0.05, "gas's_wavenumbers_per_cm": [170, 220, 550, 700, 3240], "gas's_bonds_Å": [0.966], "nearest_contacts_Å": "H···S 2.01, F···Ge 2.50, H···S 2.91, F···S 2.97, F···S 2.99, F···Ge 3.30", "gas's_Bader_charge": -0.08, "from_its_centre_to_the_untouched_film's_nearest_atom_Å": 2.38, "film's_largest_move_Å": "S 0.78", "film's_strain_energy_eV": 0.29, "film's_bonds_changed": "none", "gas's_atoms_from_its_centre_Å": "F 0.02 -0.03 0.03; H -0.32 0.64 -0.57", "film's_atoms_within_4_Å_of_that_centre": "Ge -1.11 0.06 2.26; S -0.32 2.12 -1.94; S 1.63 -1.40 -2.09; S 0.85 -2.66 1.14; S -2.87 0.68 0.84; Ge 0.65 -3.10 -1.04; S 3.61 -0.18 0.30; S -1.52 -3.15 -1.50; Ge 3.01 -2.17 1.17; S -2.11 -2.00 2.74"}}, "barrier_to_diffusion_eV": {"r²SCAN+rVV10": 0.4, "rev-vdW-DF2": 0.43, "PBE0-D3(BJ)": 0.39, "r²SCAN": 0.41}, "the_step_across_that_top_in_r²SCAN+rVV10": {"gas's_move_Å": 2.6, "film's_largest_move_Å": 1.1, "smallest_ring_found_that_the_gas_passes_through": "our search found none, but can miss a large one", "top_above_the_minima_on_its_two_sides,_at_the_relaxations'_settings_eV": [0.02, 0.19]}}, "cell 2": {"search": "The potential tried 74 windows and relaxed 90 hops among 105 sites, in 46,254 force calls. The path repeats after 13.5 Å. DFT was run at 5 of its 10 tops, and at 10 of rival paths.", "highest_top": {"energy_above_the_free_gas_eV": {"r²SCAN+rVV10": -0.03, "rev-vdW-DF2": 0.01, "PBE0-D3(BJ)": 0.05, "r²SCAN": 0.09}, "r²SCAN+rVV10": {"it_is": "a converged saddle", "zero-point_energy_above_the_free_gas's_eV": 0.05, "gas's_wavenumbers_per_cm": [100, 250, 570, 640, 3360], "gas's_bonds_Å": [0.959], "nearest_contacts_Å": "H···S 1.97, F···S 2.86, H···S 2.86, F···S 3.01, H···Ge 3.14, H···Ge 3.24", "gas's_Bader_charge": -0.09, "from_its_centre_to_the_untouched_film's_nearest_atom_Å": 2.41, "film's_largest_move_Å": "S 0.51", "film's_strain_energy_eV": 0.21, "film's_bonds_changed": "none", "gas's_atoms_from_its_centre_Å": "F 0.00 -0.04 -0.03; H 0.07 0.73 0.54", "film's_atoms_within_4_Å_of_that_centre": "S 0.13 2.30 1.73; S 0.30 -1.53 -2.45; S -2.76 0.59 1.01; S 2.57 -1.60 0.11; S -2.80 -2.33 -0.55; Ge -1.00 -0.09 -3.59; Ge -2.05 2.31 2.23; Ge -1.22 -3.05 -1.94; S 0.02 1.87 -3.43; Ge 1.24 1.35 3.49"}}, "barrier_to_diffusion_eV": {"r²SCAN+rVV10": 0.46, "rev-vdW-DF2": 0.43, "PBE0-D3(BJ)": 0.45, "r²SCAN": 0.46}, "the_step_across_that_top_in_r²SCAN+rVV10": {"gas's_move_Å": 3.2, "film's_largest_move_Å": 0.4, "smallest_ring_found_that_the_gas_passes_through": "Ge₈S₈", "top_above_the_minima_on_its_two_sides,_at_the_relaxations'_settings_eV": [0.24, 0.08]}}, "cell 3": {"search": "The potential tried 73 windows and relaxed 67 hops among 100 sites, in 35,309 force calls. The path repeats after 13.8 Å. DFT was run at 3 of its 9 tops, and at 3 of rival paths.", "highest_top": {"energy_above_the_free_gas_eV": {"r²SCAN+rVV10": -0.11, "rev-vdW-DF2": -0.02, "PBE0-D3(BJ)": -0.12, "r²SCAN": 0.03}, "r²SCAN+rVV10": {"it_is": "a converged saddle", "zero-point_energy_above_the_free_gas's_eV": 0.05, "gas's_wavenumbers_per_cm": [110, 220, 530, 600, 3420], "gas's_bonds_Å": [0.956], "nearest_contacts_Å": "H···S 2.02, F···S 3.00, F···S 3.05, H···Ge 3.09, F···Ge 3.17, H···S 3.25", "gas's_Bader_charge": -0.09, "from_its_centre_to_the_untouched_film's_nearest_atom_Å": 2.37, "film's_largest_move_Å": "S 0.75", "film's_strain_energy_eV": 0.21, "film's_bonds_changed": "none", "gas's_atoms_from_its_centre_Å": "F 0.01 -0.03 0.04; H -0.28 0.51 -0.69", "film's_atoms_within_4_Å_of_that_centre": "S -0.72 1.14 -2.56; S 1.50 -0.11 2.64; S -2.10 -0.48 2.19; Ge -0.50 0.79 3.06; S 2.79 0.19 -1.72; Ge -0.92 -2.35 2.30; S -0.66 -3.55 0.39; Ge 1.41 1.01 -3.23; S -0.70 2.86 2.29"}}, "barrier_to_diffusion_eV": {"r²SCAN+rVV10": 0.38, "rev-vdW-DF2": 0.41, "PBE0-D3(BJ)": 0.3, "r²SCAN": 0.38}, "the_step_across_that_top_in_r²SCAN+rVV10": {"gas's_move_Å": 3.8, "film's_largest_move_Å": 0.3, "smallest_ring_found_that_the_gas_passes_through": "our search found none, but can miss a large one", "top_above_the_minima_on_its_two_sides,_at_the_relaxations'_settings_eV": [0.18, 0.27]}}, "cell 4": {"search": "The potential tried 74 windows and relaxed 114 hops among 100 sites, in 43,879 force calls. The path repeats after 20.2 Å. DFT was run at 10 of its 15 tops, and at 6 of rival paths.", "highest_top": {"energy_above_the_free_gas_eV": {"r²SCAN+rVV10": -0.28, "rev-vdW-DF2": -0.25, "PBE0-D3(BJ)": -0.21, "r²SCAN": -0.16}, "r²SCAN+rVV10": {"it_is": "a converged saddle", "zero-point_energy_above_the_free_gas's_eV": 0.02, "gas's_wavenumbers_per_cm": [30, 60, 100, 230, 3950], "gas's_bonds_Å": [0.936], "nearest_contacts_Å": "H···S 2.70, H···S 2.87, F···S 3.28, F···S 3.30, H···S 3.38, F···S 3.40", "gas's_Bader_charge": -0.04, "from_its_centre_to_the_untouched_film's_nearest_atom_Å": 3.3, "film's_largest_move_Å": "S 0.08", "film's_strain_energy_eV": 0.01, "film's_bonds_changed": "none", "gas's_atoms_from_its_centre_Å": "F 0.02 0.04 -0.01; H -0.33 -0.80 0.20", "film's_atoms_within_4_Å_of_that_centre": "S 1.80 0.33 -2.75; S 1.43 -2.40 1.81; S 0.92 2.69 1.75; S -1.22 2.73 -1.69; S -2.14 -2.72 -0.39; S 1.47 -3.01 -1.62; Ge 0.96 -1.65 -3.32; S -1.04 -0.84 3.76"}}, "barrier_to_diffusion_eV": {"r²SCAN+rVV10": 0.39, "rev-vdW-DF2": 0.33, "PBE0-D3(BJ)": 0.39, "r²SCAN": 0.39}, "the_step_across_that_top_in_r²SCAN+rVV10": {"gas's_move_Å": 1.1, "film's_largest_move_Å": 0.2, "top_above_the_minima_on_its_two_sides,_at_the_relaxations'_settings_eV": [0.08, 0.08]}}, "cell 5": {"search": "The potential tried 76 windows and relaxed 107 hops among 81 sites, in 51,014 force calls. The path repeats after 13.7 Å. DFT was run at 4 of its 13 tops, and at 3 of rival paths.", "highest_top": {"energy_above_the_free_gas_eV": {"r²SCAN+rVV10": -0.13, "rev-vdW-DF2": -0.07, "PBE0-D3(BJ)": -0.04, "r²SCAN": 0.0}, "r²SCAN+rVV10": {"it_is": "a converged saddle", "zero-point_energy_above_the_free_gas's_eV": 0.03, "gas's_wavenumbers_per_cm": [80, 110, 160, 350, 3870], "gas's_bonds_Å": [0.939], "nearest_contacts_Å": "H···S 2.42, H···S 2.55, F···S 2.83, F···Ge 3.18, F···S 3.20, F···S 3.29", "gas's_Bader_charge": -0.05, "from_its_centre_to_the_untouched_film's_nearest_atom_Å": 2.71, "film's_largest_move_Å": "S 0.38", "film's_strain_energy_eV": 0.07, "film's_bonds_changed": "none", "gas's_atoms_from_its_centre_Å": "F -0.04 -0.01 0.00; H 0.84 0.28 -0.08", "film's_atoms_within_4_Å_of_that_centre": "S -1.02 -2.24 1.46; S 1.14 2.63 0.87; S 2.80 -0.77 -1.04; Ge -1.30 -0.55 2.88; S -1.54 -1.26 -2.53; S -2.25 1.30 2.07; Ge -0.50 2.63 2.41; S 0.74 0.07 3.65; S 1.00 1.08 -3.67"}}, "barrier_to_diffusion_eV": {"r²SCAN+rVV10": 0.33, "rev-vdW-DF2": 0.35, "PBE0-D3(BJ)": 0.36, "r²SCAN": 0.33}, "the_step_across_that_top_in_r²SCAN+rVV10": {"gas's_move_Å": 2.8, "film's_largest_move_Å": 0.9, "smallest_ring_found_that_the_gas_passes_through": "our search found none, but can miss a large one", "top_above_the_minima_on_its_two_sides,_at_the_relaxations'_settings_eV": [0.14, 0.13]}}}, "run_times": ["r²SCAN+rVV10 relaxation and vibrations of the free gas, in VASP (2 atoms): 341 s on 16 vCPUs (Intel Xeon).", "single points in r²SCAN+rVV10, then rev-vdW-DF2, then r²SCAN, then PBE0-D3(BJ), in VASP, 16 runs (2 to 104 atoms): 238 to 8,133 s each on 16 vCPUs (AMD EPYC, Intel Xeon).", "r²SCAN+rVV10 relaxation of the film alone, in VASP, 10 runs (102 atoms): 590 to 3,903 s each on 16 vCPUs (AMD EPYC, Intel Xeon).", "the search for sites and paths with the learned potential PET-MAD-S 1.6, 5 runs (104 atoms): 3,990 to 8,661 s each on 16 vCPUs (AMD EPYC, Intel Xeon).", "r²SCAN+rVV10 relaxation of the gas at a site, in VASP, 20 runs (104 atoms): 401 to 5,310 s each on 16 vCPUs (AMD EPYC, Intel Xeon).", "r²SCAN+rVV10 search for the saddle at a top, in VASP, 52 runs (104 atoms): 1,018 to 13,071 s each on 16 vCPUs (AMD EPYC, Intel Xeon).", "r²SCAN+rVV10 relaxations from both sides of the highest top, in VASP, 5 runs (104 atoms): 3,010 to 4,699 s each on 16 vCPUs (AMD EPYC, Intel Xeon).", "single points in r²SCAN+rVV10, in VASP, 10 runs (102 atoms): 483 to 1,524 s each on 16 vCPUs (AMD EPYC, Intel Xeon).", "r²SCAN+rVV10 vibrations of the gas in the held film, in VASP, 10 runs (104 atoms): 2,297 to 4,456 s each on 16 vCPUs (AMD EPYC, Intel Xeon)."]}